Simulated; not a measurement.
{"formula": "Ni2Zr3B2N3", "space_group": "I4/mmm", "property": "orbital make-up of the electronic states", "method": {"name": "r²SCAN, with Löwdin's projections of the states", "program": "our DFT code", "known_error": "In our tests on 61 crystals, our DFT code and VASP agreed within 0.05 eV on a centre and 1 point on a share nine times in ten, but another choice of orbitals often changes a share by 10 to 60% of itself, and typically moves a centre by 0.1 eV, or by 0.3 for an early metal's d and 0.7 for a metal's p."}, "notes": ["Our DFT code projects the states on free atoms' orbitals, made orthogonal by Löwdin's method, and our own script averages over energy, so counts and shares are approximate.", "A shell's centre is the mean energy of the middle 80% of its filled states, over all its element's atoms, and its marks are the means around their 10% and 90% points. Its count includes its share of the bonds, so a formally empty shell has one too.", "What a shell has below the lowest energy that is counted, as in the 2s bands of N, O and F, is left out, so its count can be short.", "Energies are from the Fermi level, and states are counted down to −12 eV. A shell may have gaps between its marks, so its centre is a mean and needn't be a level. Weight in a distant band can pull a mark far out, and the centre too.", "Densities of states are of both spins, and are converged to about 5%, except beside narrow peaks and in dips. Those at the Fermi level are averaged over about 0.1 eV, so beside a steep edge they take in its tail.", "The rest of the states lies in shells that aren't named, such as most elements' outer s, or in no orbital, as between the atoms. Most metals' empty p shells aren't projected on, so their neighbours' counts and shares take in part of that weight."], "caution": "The crystal's structure or ground state is in some doubt; see the notes after the results.", "values": {"filled_shells": {"Ni 3d": {"electrons_per_atom": 8.7, "centre_eV": -2.84, "lower_mark_eV": -5.1, "upper_mark_eV": -1.1}, "Zr 4d": {"electrons_per_atom": 2.5, "centre_eV": -4.08, "lower_mark_eV": -7.7, "upper_mark_eV": -0.5}, "B 2p": {"electrons_per_atom": 2.4, "centre_eV": -5.06, "lower_mark_eV": -7.8, "upper_mark_eV": -1.5}, "N 2p": {"electrons_per_atom": 4.1, "centre_eV": -5.58, "lower_mark_eV": -8.1, "upper_mark_eV": -3.1}}, "states_at_the_fermi_level_per_eV_per_atom": 0.28, "mean_states_per_eV_per_atom_in_ranges_from_the_fermi_level": {"−1.5 to 0 eV": 0.39, "−0.3 to 0 eV": 0.36, "0 to 0.3 eV": 0.27, "0 to 1.5 eV": 0.28}, "shares_at_the_fermi_level_percent": {"Zr 4d": 47, "Ni 3d": 31, "B 2p": 9, "N 2p": 8, "the rest": 5}, "states_at_the_fermi_level_per_eV_per_atom_of_its_element": {"Ni 3d": 0.44, "Zr 4d": 0.44, "B 2p": 0.12, "N 2p": 0.079}}, "structure": {"cell": {"a": 3.315, "c": 19.348}, "sites": [["Ni", "4d", 0, 0.5, 0.25], ["Zr", "2a", 0, 0, 0], ["Zr", "4e", 0, 0, 0.3721], ["B", "4e", 0, 0, 0.1875], ["N", "2b", 0, 0, 0.5], ["N", "4e", 0, 0, 0.1104]], "relaxed_in": "r²SCAN", "starting_structure": "a calculated one from the Alexandria database"}, "ground_state": {"method": "r²SCAN", "program": "our DFT code", "energy_above_hull_meV_per_atom": 51, "magnetic_order": "antiferromagnetic"}, "notes_on_the_results": {"notes": ["Within 1.5 eV of the Fermi level the density of states, per eV and atom and averaged over about 0.1 eV, is highest (0.55) at the lower end of that range. Within 1.5 eV of the Fermi level it is lowest (0.25) at +0.85 eV.", "The remaining notes are on the crystal's structure and ground state.", "DFT often gives a metal weak moments that the real one lacks, so this one's may not be real."]}, "run_times": {"this_property": ["Our DFT code, r²SCAN single point with density of states (20 atoms, 363 k-points, 1,600-point k-mesh for the density of states, spin-polarised): 1.9 min on 16 vCPUs (Intel Xeon)."]}}